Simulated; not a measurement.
{"property": "hyperfine couplings of a paramagnetic defect, as ESR and ENDOR would see them", "host": "cubic BN", "formula": "BN", "defect": "Si on a site of B next to a vacancy of N", "symbol": "Si_B–v_N", "charge": 0, "spin_S": "1", "method": "Every coupling is calculated by DFT, and not measured, in the plane-wave PAW program VASP 6.6.1 (a patched build), with the tensors as in Szász, Hornos, Marsman and Gali (Phys. Rev. B 88, 075202). Each is under its method's name: the screened hybrid HSE06; DD-PBE0, an unscreened hybrid with a share of 1/ε∞ = 0.224 of exact exchange (with ε∞ from r²SCAN in our DFT code); the meta-GGA r²SCAN; or the GGA PBEsol. With less exact exchange a trapped carrier tends to spread further. The cell has 216 sites, on r²SCAN's lattice from our DFT code, with the Γ point alone, a cutoff of 400 eV and the PAW files B, N and Si_GW. The starting structure and the spin came from an earlier search over sites, shapes and spins, in r²SCAN and HSE06 in our DFT code. HSE06 relaxed it at that spin, aiming at forces under 0.05 eV/Å. Each method was then made self-consistent at that one structure and spin, from HSE06's orbitals. The contact term includes VASP's perturbative term for the core's polarisation at B and N, which VASP finds with a GGA's potential in every method. It leaves out the frozen core's polarisation at Si. The calculation is scalar-relativistic, with no spin–orbit coupling, and so has no g shift and no orbital term. It has no vibrations either. Nuclear spins, moments and abundances are from EasySpin's table, after Stone (IAEA INDC(NDS)-0658 and 0650).", "lab_check": "For nuclei other than transition-metal guests' own, the method passed its check against 73 measured couplings of 45 centres: HSE06's median error in a coupling's size was 7%, with 65 within 30%. DD-PBE0's was 7%, r²SCAN's 10% and PBEsol's 19%. HSE06's median error in 16 measured quadrupole couplings' sizes was 8%, and 58 of 71 centres had the point group of their source's model. Signs weren't checked, and many of the measured values were read from abstracts or from others' tables. Another 8 measured centres have no finished calculation.", "known_error": "In tests in HSE06 on a few centres, the largest coupling of the atom with the most spin changed by up to 7% in a cell twice as large (5 centres, in SiC, AlN, Si₃N₄ and HfO₂), by up to 3% with a higher cutoff and finer grids (9 centres), and by under 1% when relaxed further (10). In the first two of those tests, weaker couplings changed by up to 11% and 6%. All of those were at the Γ point. For five more centres in smaller cells of InGaZnO₄, In₂O₃ and ZnO, three of them at a mean-value point, the higher cutoff and finer grids changed none by over 4%. In narrower gaps the spin reaches further, and the errors are larger: for Se⁺ in Si, in PBEsol, 512 sites on a mesh changed the nearest Si's coupling by about 20%, and a weaker one by over a factor of two. Each PAW file was tested on a few small radicals or free ions, against all-electron X2C in PySCF in the same functional, with the coupling's operator by our own code. Each isotope below has VASP's error in a for the worst test with s-like spin, and for the worst with pure p or d spin, whose a comes from polarisation alone, where there was such a test. Those errors are percentages of the all-electron HSE06 value, and a positive one lies on the side away from zero. With p or d spin, much of r²SCAN's and PBEsol's difference from HSE06 in a is this error in the core's treatment, so b and the atoms' spins compare the functionals more fairly. The field gradients weren't tested in that way. Quadrupole couplings of B, Zn, Ga, Ge and In may be somewhat off. Searching 61 defects again, with three times the random moves, found a lower state at 7 of their 183 stable charges (4%).", "definitions": "Couplings are for H = S·A·I, with the state's whole spin S, and include the sign of the isotope's magnetic moment. The isotropic part a is the contact term. The axial part b is half of the dipolar principal value of largest size, so an axial tensor has a + 2b along its axis and a − b across it. At g = 2, 28.0 MHz splits a line by 1 mT. Vzz is the electric field gradient's principal value of largest size, and η is |Vxx − Vyy|/|Vzz|. In the methods other than HSE06, b and Vzz are from the principal values whose axes lie nearest to HSE06's. An atom's spin is the net spin, in electrons, of all the space that is nearer to it than to any other atom, so a vacancy's is shared among its neighbours. The parts by angular momentum are those within its PAW sphere, which misses much of a diffuse orbital and can take in some of a neighbour's. Places are in Å from the defect's middle. They and the axes are in the Cartesian frame of the primitive cell below. A small v is a vacancy.", "structure_in_HSE06": {"in_words": "One Si lies 0.55 Å from a 4-fold site of B, with 3 N at 1.85 Å and 3 B at 2.18 Å. A 4-fold site of N is empty, 1.01 Å from the Si.", "atoms_as_element_x_y_z_spin": ["Si -0.29 0.29 0.29 0.36", "B 1.22 -1.22 0.73 0.36", "B 1.22 0.73 -1.22 0.36", "B -0.73 -1.22 -1.22 0.36", "N -1.51 -0.37 1.51 0.04", "N 0.37 1.51 1.51 0.04", "N -1.51 1.51 -0.37 0.04"]}, "spin_on_all_atoms_by_element": {"HSE06": {"B": 1.23, "N": 0.41, "Si": 0.36}, "DD-PBE0": {"B": 1.23, "N": 0.41, "Si": 0.36}, "r²SCAN": {"B": 1.24, "N": 0.41, "Si": 0.35}, "PBEsol": {"B": 1.19, "N": 0.45, "Si": 0.36}}, "isotopes": {"²⁹Si": {"I": "1/2", "γ/2π_MHz/T": -8.465, "natural_abundance_percent": 4.6832, "tests_on_radicals": {"with s-like spin": {"all_electron_a_in_HSE06_MHz": -416, "VASP's_error_percent": {"HSE06": 1, "r²SCAN": -5, "PBEsol": 2}}, "with pure p spin": {"all_electron_a_in_HSE06_MHz": -145, "VASP's_error_percent": {"HSE06": 3, "r²SCAN": -15, "PBEsol": 8}}, "VASP's_error_in_b_in_HSE06_percent": -1}}, "¹¹B": {"I": "3/2", "γ/2π_MHz/T": 13.663, "Q_barn": 0.04059, "natural_abundance_percent": 80.1, "tests_on_radicals": {"with s-like spin": {"all_electron_a_in_HSE06_MHz": 375, "VASP's_error_percent": {"HSE06": 1, "r²SCAN": 2, "PBEsol": 4}}, "with pure p spin": {"all_electron_a_in_HSE06_MHz": -22.0, "VASP's_error_percent": {"HSE06": 99, "r²SCAN": -81, "PBEsol": 5}}, "VASP's_error_in_b_in_HSE06_percent": 2}}, "¹⁴N": {"I": "1", "γ/2π_MHz/T": 3.078, "Q_barn": 0.02044, "natural_abundance_percent": 99.632, "tests_on_radicals": {"with s-like spin": {"all_electron_a_in_HSE06_MHz": 127, "VASP's_error_percent": {"HSE06": 2, "r²SCAN": 13, "PBEsol": 5}}, "with pure p spin": {"all_electron_a_in_HSE06_MHz": 26.2, "VASP's_error_percent": {"HSE06": 6, "r²SCAN": 67, "PBEsol": 22}}, "VASP's_error_in_b_in_HSE06_percent": 3}}}, "about_the_shells": "No symmetry was imposed on the runs. The approximate point group has those of the crystal's operations that keep the nearby atoms within 0.07 Å (0.2 Å in a flexible network, if its bonds match), and the main spins and their couplings within 15%, in HSE06 or on a mesh if one was run. Spins and tensors are averaged over it, since the supercell and its k-point often have less symmetry than the defect. Where they split like nuclei by more than that, the group found is too low. A shell is the nuclei of one element that lie about as far from the defect's middle and whose principal values match within about 5% of the largest, by symmetry or by chance. Its values are their mean, and its place, neighbours and axis are those of one of them. Only the defect's own atoms, those with the most spin and the most strongly coupled are given, and none that lies nearly as close to the defect's image in the next cell. The values are for one frozen structure, whose spin can be gathered on fewer atoms than ESR finds. A real centre that hops or tunnels between like distortions shows their average, and one on another of the host's sites may differ.", "approximate_point_group": "C3v", "shells": [{"nucleus": "²⁹Si", "count": 1, "role": "the defect's own and the one with the most spin in HSE06", "place_Å": "-0.29 0.29 0.29", "neighbours": "3 N at 1.85 Å and 3 B at 2.18 Å", "spin_on_each_atom": {"HSE06": 0.36, "DD-PBE0": 0.361, "r²SCAN": 0.351, "PBEsol": 0.361}, "spin_in_its_sphere_in_HSE06": {"s": -0.009, "p": 0.133, "d": 0.093}, "isotropic_a_MHz": {"HSE06": 57.7, "DD-PBE0": 55.2, "r²SCAN": 46.8}, "axial_b_MHz": {"HSE06": 13.1, "DD-PBE0": 13.0, "r²SCAN": 13.4, "PBEsol": 12.0}, "principal_values_in_HSE06_MHz": [83.9, 44.6, 44.6], "axis_of_b_in_HSE06": "0.58 -0.58 -0.58"}, {"nucleus": "¹¹B", "count": 3, "place_Å": "1.22 -1.22 0.73", "from_the_nearest_atom_with_the_most_spin_Å": 2.18, "neighbours": "3 N at 1.54 to 1.56 Å and 1 Si at 2.18 Å", "spin_on_each_atom": {"HSE06": 0.357, "DD-PBE0": 0.356, "r²SCAN": 0.359, "PBEsol": 0.335}, "spin_in_its_sphere_in_HSE06": {"s": 0.039, "p": 0.187}, "isotropic_a_MHz": {"HSE06": 81.7, "DD-PBE0": 81.1, "r²SCAN": 94.4, "PBEsol": 71.7}, "core's_part_of_a_in_HSE06_MHz": -15.4, "axial_b_MHz": {"HSE06": 13.4, "DD-PBE0": 13.3, "r²SCAN": 13.8, "PBEsol": 12.4}, "principal_values_in_HSE06_MHz": [108, 68.9, 67.9], "axis_of_b_in_HSE06": "-0.63 0.63 -0.46", "quadrupole_coupling_eQVzz/h_MHz": {"HSE06": 0.47, "DD-PBE0": 0.47, "r²SCAN": 0.46, "PBEsol": 0.43}, "η_in_HSE06": 0.12}, {"nucleus": "¹⁴N", "count": 3, "place_Å": "-1.51 -0.37 1.51", "from_the_nearest_atom_with_the_most_spin_Å": 1.85, "neighbours": "3 B at 1.55 to 1.57 Å and 1 Si at 1.85 Å", "spin_on_each_atom": {"HSE06": 0.036, "DD-PBE0": 0.036, "r²SCAN": 0.036, "PBEsol": 0.039}, "spin_in_its_sphere_in_HSE06": {"s": 0.004, "p": 0.023}, "isotropic_a_MHz": {"HSE06": 6.46, "DD-PBE0": 6.45, "r²SCAN": 7.01, "PBEsol": 6.51}, "core's_part_of_a_in_HSE06_MHz": -0.83, "axial_b_MHz": {"HSE06": 1.02, "DD-PBE0": 1.02, "r²SCAN": 1.04, "PBEsol": 1.05}, "principal_values_in_HSE06_MHz": [8.49, 5.5, 5.38], "axis_of_b_in_HSE06": "0.65 0.40 -0.65", "quadrupole_coupling_eQVzz/h_MHz": {"HSE06": -1.03, "DD-PBE0": -1.03, "r²SCAN": -1.04, "PBEsol": -0.98}, "η_in_HSE06": 0.32}, {"nucleus": "¹¹B", "count": 6, "place_Å": "3.02 -1.20 2.44", "from_the_nearest_atom_with_the_most_spin_Å": 4.22, "neighbours": "4 N at 1.55 to 1.57 Å", "spin_on_each_atom": {"HSE06": 0.014, "DD-PBE0": 0.014, "r²SCAN": 0.015, "PBEsol": 0.015}, "spin_in_its_sphere_in_HSE06": {"s": 0.003, "p": 0.009}, "isotropic_a_MHz": {"HSE06": 6.07, "DD-PBE0": 6.09, "r²SCAN": 6.77, "PBEsol": 5.92}, "core's_part_of_a_in_HSE06_MHz": -0.72, "axial_b_MHz": {"HSE06": 1.02, "DD-PBE0": 1.02, "r²SCAN": 1.06, "PBEsol": 1.04}, "principal_values_in_HSE06_MHz": [8.1, 5.15, 4.95], "axis_of_b_in_HSE06": "0.55 -0.59 0.59", "quadrupole_coupling_eQVzz/h_MHz": {"HSE06": -0.08, "DD-PBE0": -0.08, "r²SCAN": -0.08, "PBEsol": -0.08}}, {"nucleus": "¹⁴N", "count": 6, "place_Å": "2.13 1.55 -0.29", "from_the_nearest_atom_with_the_most_spin_Å": 2.8, "neighbours": "4 B at 1.54 to 1.57 Å", "spin_on_each_atom": {"HSE06": 0.041, "DD-PBE0": 0.041, "r²SCAN": 0.041, "PBEsol": 0.043}, "spin_in_its_sphere_in_HSE06": {"s": 0.004, "p": 0.024}, "isotropic_a_MHz": {"HSE06": 5.71, "DD-PBE0": 5.65, "r²SCAN": 6.64, "PBEsol": 5.09}, "core's_part_of_a_in_HSE06_MHz": -0.91, "axial_b_MHz": {"HSE06": 1.2, "DD-PBE0": 1.2, "r²SCAN": 1.25, "PBEsol": 1.19}, "principal_values_in_HSE06_MHz": [8.1, 4.62, 4.41], "axis_of_b_in_HSE06": "0.78 0.62 -0.04", "quadrupole_coupling_eQVzz/h_MHz": {"HSE06": 0.21, "DD-PBE0": 0.21, "r²SCAN": 0.22, "PBEsol": 0.2}, "η_in_HSE06": 1.0}, {"nucleus": "¹¹B", "count": 3, "place_Å": "2.99 -2.99 0.62", "from_the_nearest_atom_with_the_most_spin_Å": 4.66, "neighbours": "4 N at 1.56 to 1.58 Å", "spin_on_each_atom": {"HSE06": 0.005, "DD-PBE0": 0.005, "r²SCAN": 0.005, "PBEsol": 0.006}, "spin_in_its_sphere_in_HSE06": {"s": 0.001, "p": 0.004}, "isotropic_a_MHz": {"HSE06": 2.98, "DD-PBE0": 2.99, "r²SCAN": 3.27, "PBEsol": 3.0}, "core's_part_of_a_in_HSE06_MHz": -0.26, "axial_b_MHz": {"HSE06": 0.53, "DD-PBE0": 0.53, "r²SCAN": 0.53, "PBEsol": 0.54}, "principal_values_in_HSE06_MHz": [4.04, 2.5, 2.4], "axis_of_b_in_HSE06": "-0.66 0.66 -0.36", "quadrupole_coupling_eQVzz/h_MHz": {"HSE06": 0.14, "DD-PBE0": 0.14, "r²SCAN": 0.15, "PBEsol": 0.14}}, {"nucleus": "¹¹B", "count": 6, "place_Å": "1.23 2.44 0.62", "from_the_nearest_atom_with_the_most_spin_Å": 2.65, "neighbours": "4 N at 1.55 to 1.58 Å", "spin_on_each_atom": {"HSE06": 0.004, "DD-PBE0": 0.004, "r²SCAN": 0.004, "PBEsol": 0.005}, "spin_in_its_sphere_in_HSE06": {"s": 0.001}, "isotropic_a_MHz": {"HSE06": 2.4, "DD-PBE0": 2.4, "r²SCAN": 2.53, "PBEsol": 2.35}, "core's_part_of_a_in_HSE06_MHz": 0.05, "axial_b_MHz": {"HSE06": 0.71, "DD-PBE0": 0.7, "r²SCAN": 0.69, "PBEsol": 0.67}, "principal_values_in_HSE06_MHz": [3.81, 1.77, 1.61], "axis_of_b_in_HSE06": "0.18 0.92 0.36", "quadrupole_coupling_eQVzz/h_MHz": {"HSE06": 0.15, "DD-PBE0": 0.15, "r²SCAN": 0.15, "PBEsol": 0.14}}, {"nucleus": "¹⁴N", "count": 3, "place_Å": "2.07 -2.07 -0.27", "from_the_nearest_atom_with_the_most_spin_Å": 3.39, "neighbours": "4 B at 1.56 to 1.58 Å", "spin_on_each_atom": {"HSE06": 0.003, "DD-PBE0": 0.003, "r²SCAN": 0.001, "PBEsol": 0.006}, "spin_in_its_sphere_in_HSE06": {"s": -0.001}, "isotropic_a_MHz": {"HSE06": -0.87, "DD-PBE0": -0.87, "r²SCAN": -0.68, "PBEsol": -0.85}, "core's_part_of_a_in_HSE06_MHz": -0.05, "axial_b_MHz": {"HSE06": 0.38, "DD-PBE0": 0.38, "r²SCAN": 0.39, "PBEsol": 0.4}, "principal_values_in_HSE06_MHz": [-1.31, -1.19, -0.11], "axis_of_b_in_HSE06": "0.58 -0.58 0.58", "quadrupole_coupling_eQVzz/h_MHz": {"HSE06": 0.29, "DD-PBE0": 0.29, "r²SCAN": 0.3, "PBEsol": 0.27}, "η_in_HSE06": 0.95}], "zero_field_splitting": {"about": "It's for H = D(Sz² − S(S+1)/3) + E(Sx² − Sy²), and has only the electrons' magnetic dipole interaction, in one spin-polarised determinant. That leaves out spin–orbit coupling, which matters beside heavier atoms, or where two spins share one atom or a diatomic. It isn't corrected for spin contamination, which can change it by tens of per cent. A D or an E under about 150 MHz can be wholly the supercell's, and where E is near D/3, D's sign means little. Unless symmetry makes it zero, a small E beside a large D is rough, and is given only as a bound. It missed its check against 8 measured centres in diamond, SiC and h-BN: HSE06's median error in D's size was 42%, with 6 too large, and PBEsol's was 23%.", "D_MHz": {"HSE06": 2688, "DD-PBE0": 2692, "r²SCAN": 2335, "PBEsol": 2733}, "size_of_E_MHz": {"HSE06": 0, "DD-PBE0": 0, "r²SCAN": 0, "PBEsol": 0}, "axis_in_HSE06": "0.58 -0.58 -0.58"}, "agreement_between_methods": {"about": "Each is against HSE06. The overlap is 1 − Σ|s − s′|/Σ(|s| + |s′|) over all atoms, and is 1 where their spins are the same. The counts and the mean are over the shells above that have a principal value of 5 MHz or more in HSE06, and the mean is of the changes' sizes, in the principal value whose axis lies nearest to that of HSE06's largest. DD-PBE0 has nearly HSE06's share of exact exchange in this host, so their agreement is little test.", "DD-PBE0": {"overlap_of_the_atoms'_spins": 1.0, "shells_with_the_same_sign_of_a": "5 of 5", "same_strongest_shell": true, "mean_change_in_the_largest_principal_value_percent": 1}, "r²SCAN": {"overlap_of_the_atoms'_spins": 0.99, "shells_with_the_same_sign_of_a": "5 of 5", "same_strongest_shell": true, "mean_change_in_the_largest_principal_value_percent": 11}, "PBEsol": {"overlap_of_the_atoms'_spins": 0.97, "shells_with_the_same_sign_of_a": "5 of 5", "same_strongest_shell": true, "mean_change_in_the_largest_principal_value_percent": 14}}, "host_crystal": {"space_group": "F-43m", "primitive_cell_Å": ["1.8049 -1.8049 0.0000", "-1.8049 0.0000 -1.8049", "1.8049 1.8049 0.0000"], "supercell_matrix": [[-3, 0, 3], [-3, 0, -3], [-3, -6, -3]], "nearest_image_Å": 10.8}, "run_times": ["a rough start in PBEsol or PBEsol+U, an HSE06 relaxation, and the couplings in HSE06 and then in the three other methods, in VASP (215 atoms): 2,872 s on 16 vCPUs (AMD EPYC)."]}